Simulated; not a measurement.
{"subject": "Segregation of F as an interstitial to the (112)[1-10] symmetric tilt boundary of CuAl2 (θ phase)", "series": ["Guests as interstitials at the (112)[1-10] symmetric tilt boundary of CuAl2 (θ phase), in which the guest changes", "F as an interstitial at the grain boundaries of CuAl2 (θ phase), in which the boundary changes"], "method": "Plane-wave PAW r²SCAN, at a cutoff of 570 eV, with no spin–orbit coupling, zero-point energy or entropy. The periodic cell has 138 sites and one guest for every 0.83 nm² of the boundary, 9.8 Å from its images. Its size is fixed, and its second boundary, whose atoms are held, is 12.1 Å away. The learned potential PET-MAD proposed forms at the boundary from 66 starts. r²SCAN relaxed 9 of those forms, mostly the likeliest to be lowest. The perfect crystal, in a cell of 96 sites, was searched likewise. The potential also started the guest on the host's sites, with that atom pushed into a hole or onto the face, and in further holes. Forms that DFT found lower from those are included. Throughout, the perfect crystal included, the guest is an added atom. It may prefer another sort of site, which isn't compared here. A guest beside a vacancy wasn't tried, and a large one may lie lower there. Relaxations ran to 0.015 eV/Å, looser than the program's default, on 6 k-points with a Gaussian smearing of 0.25 eV. Each energy is a single point on 31 k-points, at a smearing of 0.15 eV, with a search for lower electronic states, extrapolated to no smearing. In those the program solves a few k-points and interpolates to the rest, which isn't its default, and the search's trials take a coarser mesh. The other cells' meshes are about as dense. The other methods are such single points on r²SCAN's lowest structures, scaled to their own volume of CuAl2: PBEsol (510 eV, lengths × 1.0011) and RPBE (510 eV, lengths × 1.0199). Neighbours are an element's atoms up to 1.25 times as far as its nearest. A Bader charge is left out where the program warned that the basins are ill-defined. A segregation energy is a form's energy less that of the guest's lowest form in the perfect crystal, so a negative one means that the boundary binds it. Whether the guest would dissolve or precipitate isn't tested.", "known_errors": "In our tests on 6 cases in conducting compounds, twice the area moved the lowest segregation energy by 0.03 eV on average (3% of the mean size, and at most 0.05 eV), and the change in the work of separation by 0.02 eV on average (2% of the mean size, and at most 0.03 eV). Harder searches on other potentials found a form over 0.05 eV lower, in the bulk or at the boundary, in 1 of 20 random cases, and on the faces in 1 of 20. The wider cells were of NiAl, RuAl and TiN, the searches were in those, ZrN and TaN, and neither had a silicide or an antisite. An added guest in a conducting compound has many forms. ", "lab_check": "Too few measurements could be compared to pass or fail our segregation energies in conducting compounds. Against the only one, a loosely measured free energy in NiAl, r²SCAN bound the guest too strongly, by 438% of the measured size.", "clean_boundary": {"method": "r²SCAN", "crystal": "θ phase", "disorientation_deg": 59.03, "energy_J_m2": 0.232, "excess_volume_A": 0.06, "work_of_separation_J_m2": 2.27, "roomiest_hole_radius_A": 2.33, "roomiest_hole_radius_in_the_bulk_A": 1.85, "repeat_in_coincidence_cells": 2, "found_by": "A search of 14,672 trials on interatomic potentials, ranked by the learned PET-MAD, varied the grains' slide, the boundary's number of atoms and its repeat, at the crystal's composition. r²SCAN relaxed the lowest candidates, and this is the lowest of those that ended soundly, or the simplest that ties with it."}, "in_the_perfect_crystal": [{"form": "interstitial", "r²SCAN": {"nearest_site_of_the_clean_cell_A": 1.35, "guest_to_neighbours_A": {"Al": [1.77, 1.77]}, "guest_Voronoi_volume_A3": 12.7, "largest_move_of_the_host_A": 0.42, "guest_Bader_charge_e": -1.06}}, {"form": "interstitial", "r²SCAN": {"nearest_site_of_the_clean_cell_A": 1.43, "guest_to_neighbours_A": {"Al": [1.81, 1.81], "Cu": [2.35, 2.35]}, "guest_Voronoi_volume_A3": 11.2, "largest_move_of_the_host_A": 0.38, "guest_Bader_charge_e": -1.05, "above_the_lowest_eV": 1.2}}], "at_the_boundary": [{"form": "interstitial, 3.7 Å from the plane", "such_places_per_nm2": 1.21, "r²SCAN": {"nearest_site_of_the_clean_cell_A": 1.4, "guest_to_neighbours_A": {"Al": [1.78, 1.79]}, "guest_Voronoi_volume_A3": 13.7, "largest_move_of_the_host_A": 0.52, "segregation_energy_eV": -0.37}}, {"form": "interstitial, 3.5 Å from the plane", "such_places_per_nm2": 1.21, "r²SCAN": {"nearest_site_of_the_clean_cell_A": 1.38, "guest_to_neighbours_A": {"Al": [1.78, 1.79]}, "guest_Voronoi_volume_A3": 13.2, "largest_move_of_the_host_A": 0.43, "segregation_energy_eV": -0.36}}, {"form": "interstitial, 1.4 Å from the plane", "such_places_per_nm2": 1.21, "r²SCAN": {"nearest_site_of_the_clean_cell_A": 1.46, "guest_to_neighbours_A": {"Al": [1.79, 1.86]}, "guest_Voronoi_volume_A3": 14.4, "largest_move_of_the_host_A": 1.06, "segregation_energy_eV": -0.31}}, {"form": "interstitial, 1.5 Å from the plane", "such_places_per_nm2": 1.21, "r²SCAN": {"nearest_site_of_the_clean_cell_A": 1.37, "guest_to_neighbours_A": {"Al": [1.8, 1.84]}, "guest_Voronoi_volume_A3": 14.0, "largest_move_of_the_host_A": 0.86, "segregation_energy_eV": -0.29}}, {"form": "interstitial, 3.4 Å from the plane", "such_places_per_nm2": 1.21, "r²SCAN": {"nearest_site_of_the_clean_cell_A": 1.41, "guest_to_neighbours_A": {"Al": [1.78, 1.79]}, "guest_Voronoi_volume_A3": 13.4, "largest_move_of_the_host_A": 0.49, "segregation_energy_eV": -0.27}}, {"form": "interstitial, 3.4 Å from the plane", "such_places_per_nm2": 1.21, "r²SCAN": {"nearest_site_of_the_clean_cell_A": 1.41, "guest_to_neighbours_A": {"Al": [1.79, 1.79]}, "guest_Voronoi_volume_A3": 13.3, "largest_move_of_the_host_A": 0.39, "segregation_energy_eV": -0.25}}], "lowest_form": {"segregation_energy_eV": {"r²SCAN": -0.37, "PBEsol": -0.27, "RPBE": -0.28}, "agreement": "The methods agree on the sign. In r²SCAN, PBEsol and RPBE the boundary binds the guest. They span 0.10 eV, or 27% of the largest."}, "cohesion": {"method": "The cell is parted at the weakest cut that was found for the clean boundary (others may be as weak) by 13 Å of vacuum, with a dipole correction, and relaxed. The change in the work of separation is the guest's energy on the faces less that in its lowest form at the boundary (Rice and Wang's measure), so a positive one strengthens it and a negative one embrittles it. This is ideal brittle parting, with no plasticity, and it matters only as far as the guest gathers there. r²SCAN relaxed 5 of the potential's forms on the faces.", "lab_check": "Too few measurements could be compared to pass or fail our changes to cohesion in conducting compounds. r²SCAN had the right sign for 0 of 2 guests that mechanical tests find to strengthen NiAl's boundaries, or for 2 of 2 with the guest left where the cut finds it. No other compound was checked.", "doubts": ["Some of these results are doubtful; see the notes after them."], "with_the_guest_in_its_lowest_form_on_or_just_under_either_face": {"form": "added, 1.2 Å beyond the outermost plane of a face", "r²SCAN": {"guest_to_neighbours_A": {"Al": [1.65]}, "largest_move_of_the_host_A": 0.17, "guest_Bader_charge_e": -0.9, "change_in_work_function_eV": 0.37, "segregation_energy_eV": -1.83}, "change_in_work_of_separation_eV_per_guest": {"r²SCAN": -1.46, "PBEsol": -1.55, "RPBE": -1.64}, "at_this_coverage": {"r²SCAN": {"J_m2": -0.28, "percent_of_the_clean_work": -12.5}}, "agreement": "The methods agree on the sign. In r²SCAN, PBEsol and RPBE it lowers the work of separation of the boundary. They span 0.18 eV, or 11% of the largest."}, "with_the_guest_left_where_that_cut_finds_it": "That cut misses the guest, which stays 3.6 Å under a face.", "notes_on_the_results": {"doubts": ["Relaxed again without the guest, the host of the lowest form on the faces ends in another form, 0.10 eV below the clean parted cell in r²SCAN. The guest's energies there count from that host. If it takes that form only once the guest has gone, they're too high by as much.", "So its faces are metastable, and the value of a guest that disturbs them is unsure by up to about 0.7 eV."]}}, "structure": {"about": "The lowest form at the boundary, relaxed in r²SCAN, in Å, from the guest outwards. The boundary is normal to z.", "cell": [[8.487, 4.875, 0.0], [0.0, 9.75, 0.0], [0.0, 0.0, 24.134]], "atoms": "F 0.00 0.00 0.00; Al -1.70 0.22 -0.47; Al 1.73 0.16 -0.40; Al 0.01 -2.61 0.85; Al 0.09 0.47 2.88; Al -0.01 2.77 1.03; Al 0.01 -2.37 -1.91; Cu 2.13 1.34 1.78; Cu -2.11 -2.30 -0.43; Cu -2.17 1.44 1.80; Al 0.01 2.57 -1.88; Cu 2.15 -2.33 -0.39; Al 0.00 0.22 -3.22; Cu 2.10 2.59 -0.37; Cu -2.08 2.62 -0.43; Al -2.86 -1.02 1.53; Cu 2.12 -1.08 -2.49; Cu -2.09 -1.06 -2.55; Al 2.84 -1.12 1.69; Al -0.78 -1.97 3.40; Al 2.91 1.37 -2.53; Al -2.89 1.40 -2.59; Al -4.24 1.32 0.25; Cu -2.15 -3.43 1.90; Al -4.24 -1.02 -1.10; Cu 2.14 -3.57 1.78; Al -1.19 2.83 3.55; Al -1.31 -4.69 -0.50; Al 2.80 3.74 1.73; Cu 2.15 3.79 -2.49; Cu 2.14 0.12 -4.57; Al 2.06 2.26 4.03; Al 2.15 -2.40 3.96; Cu -2.13 0.14 -4.66; Al -2.88 -3.49 -2.54; Al 1.39 5.01 -0.40; Al 4.16 0.80 3.03; Al -4.19 0.69 3.05; Cu -3.20 -1.83 3.80; Al -2.14 0.26 4.85; Al 1.36 -2.37 -4.57; Al -1.32 -2.32 -4.63; Al -0.02 -4.68 2.63; Al 1.34 2.52 -4.57; Al -1.32 2.53 -4.62; Cu -0.04 1.50 5.28; Al -4.21 -3.53 0.27; Al 0.73 -0.84 5.52; Al 0.03 -4.69 -3.19; Al -4.22 -1.16 -3.93; Al 0.00 0.09 -6.00; Cu 0.07 -3.40 5.21; Al 3.46 -0.82 5.57; Al -2.83 -5.79 1.47; Cu 2.07 4.92 3.97; Al -2.14 -4.52 4.60; Cu -2.12 -5.94 -2.54; Al 0.54 3.94 5.52; Al -2.16 -2.18 6.13; Cu -2.09 -4.72 -4.61; Cu 4.16 1.51 5.37; Cu 2.14 4.98 -4.59; Al -2.23 2.84 6.13; Cu 2.15 1.29 -6.74; Al 2.75 -1.16 -6.56; Al 2.06 1.46 6.80; Al -2.89 -1.22 -6.60; Al 2.89 6.23 -2.50; Al -4.21 -5.89 -1.09; Cu -2.24 1.35 -6.85; Al -0.85 0.26 7.49; Al -4.23 -3.52 -5.32; Al -0.04 -2.34 -7.34; Al 3.61 3.95 5.55; Al 0.04 4.86 -6.00; Cu -0.04 -2.21 7.44; Al 2.08 -3.47 6.79; Al -0.07 2.45 -7.53; Cu 2.16 -3.59 -6.75; Cu -0.08 2.66 7.49; Cu -2.13 -3.56 -6.83; Al 2.85 3.62 -6.54; Al -3.52 0.31 7.55; Cu -3.70 -6.56 3.58; Al -4.24 -6.03 -3.93; Cu 1.12 -0.28 -8.37; Al 2.05 -0.91 8.16; Al -1.31 -0.04 -8.62; Al -0.84 -4.59 7.48; Cu 4.17 -2.17 7.52; Cu 4.19 2.69 7.55; Al 4.24 6.27 -5.31; Al -2.75 -6.00 -6.54; Al 2.05 3.97 8.17; Cu 4.16 6.40 5.35; Al -2.18 -2.26 8.92; Al -3.50 -4.58 7.54; Al 2.15 2.02 -9.07; Al -2.20 2.62 8.93; Cu -0.07 -1.01 9.54; Cu 1.40 4.50 -8.46; Al 0.70 1.43 9.57; Al 2.06 -2.80 -9.07; Al -1.11 -4.92 -8.59; Al -2.22 -2.41 -9.44; Al -4.20 -4.30 -8.09; Al 0.69 -3.44 9.55; Al -2.13 2.58 -9.71; Al 3.40 1.46 9.60; Cu -0.07 3.87 9.56; Cu -0.01 1.32 -10.24; Al -2.18 0.27 10.22; Cu 4.17 -0.97 9.61; Al 4.17 5.19 -8.16; Al 0.67 -1.12 -10.60; Cu -0.01 -3.52 -10.29; Al 3.52 -0.93 -10.36; Cu 4.17 3.90 9.61; Al 2.05 -1.06 10.98; Cu 4.19 1.49 -10.34; Al 0.64 3.72 -10.61; Al -2.19 0.04 -11.14; Al -2.18 -4.60 10.22; Cu -4.18 -6.99 -8.18; Cu -0.08 0.20 11.63; Al 3.46 3.90 -10.44; Al 2.05 3.82 11.00; Al -0.86 -2.29 11.62; Al -0.88 2.58 11.62; Al 3.40 6.34 9.60; Al 2.04 1.47 -11.83; Al -2.18 -4.72 -11.12; Al -3.53 -2.23 11.68; Cu 4.18 0.23 11.69; Al 2.05 -3.39 -11.83; Al -3.54 2.66 11.69; Cu -0.08 -4.67 11.63; Cu 4.19 6.33 -10.34; Cu 4.18 5.12 11.67"}, "run_times": ["relaxations with the learned potential PET-MAD, which propose the guest's sites, 4 runs (96 to 138 atoms): 138 to 513 s each on 16 vCPUs (AMD EPYC, Intel Xeon).", "r²SCAN relaxation, 21 runs (96 to 139 atoms): 118 to 585 s each on 8 vCPUs (AMD EPYC, Intel Xeon).", "r²SCAN single point, with a search for lower electronic states, in the DFT code, 3 runs (96 to 97 atoms): 535 to 624 s each on 8 vCPUs (AMD EPYC).", "PBEsol stresses of the perfect crystal, for its lattice, in the DFT code (6 atoms): 51 s on 16 vCPUs (AMD EPYC).", "PBEsol single point, with a search for lower electronic states, in the DFT code, 2 runs (96 to 97 atoms): 182 to 199 s each on 8 vCPUs (AMD EPYC).", "RPBE stresses of the perfect crystal, for its lattice, in the DFT code (6 atoms): 49 s on 16 vCPUs (AMD EPYC).", "RPBE single point, with a search for lower electronic states, in the DFT code, 2 runs (96 to 97 atoms): 186 to 209 s each on 8 vCPUs (AMD EPYC).", "r²SCAN single point, with a search for lower electronic states, in the DFT code, 7 runs (138 to 139 atoms): 558 to 774 s each on 16 vCPUs (AMD EPYC, Intel Xeon).", "PBEsol single point, with a search for lower electronic states, in the DFT code, 4 runs (138 to 139 atoms): 17 to 39 s each on one H200.", "RPBE single point, with a search for lower electronic states, in the DFT code, 4 runs (138 to 139 atoms): 20 to 30 s each on one H200.", "r²SCAN relaxation, 7 runs (138 to 139 atoms): 12 to 18 s each on one H200.", "r²SCAN single point, with a search for lower electronic states, in the DFT code, 3 runs (138 to 139 atoms): 49 to 68 s each on one H200.", "r²SCAN relaxation, 2 runs (138 to 139 atoms): 15 to 17 s each on one H100.", "r²SCAN single point, with a search for lower electronic states, in the DFT code, 2 runs (138 to 139 atoms): 63 to 73 s each on one H100.", "PBEsol single point, with a search for lower electronic states, in the DFT code, 2 runs (138 to 139 atoms): 25 to 28 s each on one H100.", "RPBE single point, with a search for lower electronic states, in the DFT code, 2 runs (138 to 139 atoms): 25 to 31 s each on one H100."]}